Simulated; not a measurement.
{"series": "On CoCl₂(10-14) with one added CoCl₂ unit, one Co atom takes one acac after another", "what_changes": "their number", "about": "These values are gathered from the members' own records, and the series may have further members that aren't given here. A pair of members is compared in the methods that have both. The methods disagree on it if two put it in opposite orders, each by more than any stated margin, and it's otherwise too close to tell if one is within that margin. Signs are counted likewise. A percentage is null where the mean size is within the margin. Agreement between methods doesn't show that they're right.", "quantities": [{"quantity": "the energy to take up the last ligand from its acid, in eV", "methods_and_checks": ["A model of a step in thermal atomic layer etching. Materials and reagents are varied systematically, so this pair needn't be a known or workable etch. Each value is the energy of its equation's right side less the left, so a large positive one is a very unfavourable step. What isn't in square brackets is a gas. Each gas is the one written molecule, though some would condense or form dimers, as those of Al and Ga do strongly. Plane-wave PAW DFT, with no zero-point terms. Learned potentials proposed the structures, r²SCAN+rVV10 converged them, and any other method is a single point on those. RPBE has no dispersion term, so can put a state that dispersion binds, as it does a large adsorbed molecule, far too high. This sort missed our check against the temperatures at which chlorosilanes and TiCl₄ begin to etch fluoride powders, which tests only an order. Over 17 cases, the energy of an atom's whole removal from one flat face in r²SCAN+rVV10 put 28 of 38 like pairs (74%) in the measured order, where the mark was 75% and chance gives 50%. Those cases rest on seven slabs, and no other ligand or sort of surface was tested. With two or more ligands on the atom, one search alone can miss a far lower form. "], "members": [{"member": "1", "note": "[surface] + Hacac → [Co with 1 acac] + HCl. It starts from a rebuilt surface, 0.15 eV below the prepared one in r²SCAN+rVV10, in which the Co atom has moved 2.9 Å and has 4 Cl as neighbours. acac is acetylacetonate. HSE06-D3(BJ) and rev-vdW-DF2 are less sure here.", "r²SCAN+rVV10": -0.63, "HSE06-D3(BJ)": -0.66, "rev-vdW-DF2": -0.37, "RPBE": -0.03, "ωB97M-V": -0.85}, {"member": "2", "note": "[Co with 1 acac] + Hacac → [Co with 2 acac] + HCl. It starts from a rebuilt surface, 0.15 eV below the prepared one in r²SCAN+rVV10, in which the Co atom has moved 2.9 Å and has 4 Cl as neighbours. acac is acetylacetonate. HSE06-D3(BJ) and rev-vdW-DF2 are less sure here.", "r²SCAN+rVV10": 0.1, "HSE06-D3(BJ)": 0.12, "rev-vdW-DF2": 0.22, "RPBE": 0.93}], "agreement": {"margin": 0.03, "all methods but RPBE": {"on_each_member's_sign": {"agree": 2, "disagree": 0}, "on_each_pair's_order": {"agree": 1, "disagree": 0}}, "all methods": {"on_each_member's_sign": {"agree": 1, "disagree": 0, "too_close_to_tell": 1}, "on_each_pair's_order": {"agree": 1, "disagree": 0}}, "HSE06-D3(BJ) against r²SCAN+rVV10": {"on_each_member's_sign": {"agree": 2, "disagree": 0}, "on_each_pair's_order": {"agree": 1, "disagree": 0}, "mean_difference": -0.005, "mean_absolute_difference_as_percent_of_the_mean_size": 6.8, "mean_absolute_difference_in_changes_between_members_as_percent_of_their_mean_size": 6.8}, "rev-vdW-DF2 against r²SCAN+rVV10": {"on_each_member's_sign": {"agree": 2, "disagree": 0}, "on_each_pair's_order": {"agree": 1, "disagree": 0}, "mean_difference": 0.19, "mean_absolute_difference_as_percent_of_the_mean_size": 52.1, "mean_absolute_difference_in_changes_between_members_as_percent_of_their_mean_size": 19.2}, "RPBE against r²SCAN+rVV10": {"on_each_member's_sign": {"agree": 1, "disagree": 0, "too_close_to_tell": 1}, "on_each_pair's_order": {"agree": 1, "disagree": 0}, "mean_difference": 0.715, "mean_absolute_difference_as_percent_of_the_mean_size": 195.9, "mean_absolute_difference_in_changes_between_members_as_percent_of_their_mean_size": 31.5}}}, {"quantity": "the energy for the atom to leave with its ligands, in eV", "methods_and_checks": ["A model of a step in thermal atomic layer etching. Materials and reagents are varied systematically, so this pair needn't be a known or workable etch. Each value is the energy of its equation's right side less the left, so a large positive one is a very unfavourable step. What isn't in square brackets is a gas. Each gas is the one written molecule, though some would condense or form dimers, as those of Al and Ga do strongly. Plane-wave PAW DFT, with no zero-point terms. Learned potentials proposed the structures, r²SCAN+rVV10 converged them, and any other method is a single point on those. RPBE has no dispersion term, so can put a state that dispersion binds, as it does a large adsorbed molecule, far too high. This sort missed our check against the temperatures at which chlorosilanes and TiCl₄ begin to etch fluoride powders, which tests only an order. Over 17 cases, the energy of an atom's whole removal from one flat face in r²SCAN+rVV10 put 28 of 38 like pairs (74%) in the measured order, where the mark was 75% and chance gives 50%. Those cases rest on seven slabs, and no other ligand or sort of surface was tested. With two or more ligands on the atom, one search alone can miss a far lower form. "], "members": [{"member": "1", "note": "[Co with 1 acac] → [vacancy] + CoCl(acac). It starts from a rebuilt surface, 0.15 eV below the prepared one in r²SCAN+rVV10, in which the Co atom has moved 2.9 Å and has 4 Cl as neighbours. HSE06-D3(BJ) and rev-vdW-DF2 are less sure here.", "r²SCAN+rVV10": 1.8, "HSE06-D3(BJ)": 1.73, "rev-vdW-DF2": 1.5, "RPBE": 0.24, "ωB97M-V": 1.83}, {"member": "2", "note": "[Co with 2 acac] → [vacancy] + Co(acac)₂. It starts from a rebuilt surface, 0.15 eV below the prepared one in r²SCAN+rVV10, in which the Co atom has moved 2.9 Å and has 4 Cl as neighbours. In r²SCAN+rVV10 another spin of Co(acac)₂ lies within 0.3 eV, which the other methods didn't calculate and may prefer. HSE06-D3(BJ) and rev-vdW-DF2 are less sure here.", "r²SCAN+rVV10": 1.52, "HSE06-D3(BJ)": 1.46, "rev-vdW-DF2": 1.24, "RPBE": -0.6}], "agreement": {"margin": 0.03, "all methods but RPBE": {"on_each_member's_sign": {"agree": 2, "disagree": 0}, "on_each_pair's_order": {"agree": 1, "disagree": 0}}, "all methods": {"on_each_member's_sign": {"agree": 1, "disagree": 1}, "on_each_pair's_order": {"agree": 1, "disagree": 0}}, "HSE06-D3(BJ) against r²SCAN+rVV10": {"on_each_member's_sign": {"agree": 2, "disagree": 0}, "on_each_pair's_order": {"agree": 1, "disagree": 0}, "mean_difference": -0.065, "mean_absolute_difference_as_percent_of_the_mean_size": 3.9, "mean_absolute_difference_in_changes_between_members_as_percent_of_their_mean_size": 3.6}, "rev-vdW-DF2 against r²SCAN+rVV10": {"on_each_member's_sign": {"agree": 2, "disagree": 0}, "on_each_pair's_order": {"agree": 1, "disagree": 0}, "mean_difference": -0.29, "mean_absolute_difference_as_percent_of_the_mean_size": 17.5, "mean_absolute_difference_in_changes_between_members_as_percent_of_their_mean_size": 7.1}, "RPBE against r²SCAN+rVV10": {"on_each_member's_sign": {"agree": 1, "disagree": 1}, "on_each_pair's_order": {"agree": 1, "disagree": 0}, "mean_difference": -1.84, "mean_absolute_difference_as_percent_of_the_mean_size": 110.8, "mean_absolute_difference_in_changes_between_members_as_percent_of_their_mean_size": 200.0}}}, {"quantity": "the energy of the whole removal from this site, in eV", "methods_and_checks": ["A model of a step in thermal atomic layer etching. Materials and reagents are varied systematically, so this pair needn't be a known or workable etch. Each value is the energy of its equation's right side less the left, so a large positive one is a very unfavourable step. What isn't in square brackets is a gas. Each gas is the one written molecule, though some would condense or form dimers, as those of Al and Ga do strongly. Plane-wave PAW DFT, with no zero-point terms. Learned potentials proposed the structures, r²SCAN+rVV10 converged them, and any other method is a single point on those. RPBE has no dispersion term, so can put a state that dispersion binds, as it does a large adsorbed molecule, far too high. This sort missed our check against the temperatures at which chlorosilanes and TiCl₄ begin to etch fluoride powders, which tests only an order. Over 17 cases, the energy of an atom's whole removal from one flat face in r²SCAN+rVV10 put 28 of 38 like pairs (74%) in the measured order, where the mark was 75% and chance gives 50%. Those cases rest on seven slabs, and no other ligand or sort of surface was tested. With two or more ligands on the atom, one search alone can miss a far lower form. "], "members": [{"member": "1", "note": "[surface] + Hacac → [vacancy] + CoCl(acac) + HCl. It starts from a rebuilt surface, 0.15 eV below the prepared one in r²SCAN+rVV10, in which the Co atom has moved 2.9 Å and has 4 Cl as neighbours. HSE06-D3(BJ) and rev-vdW-DF2 are less sure here.", "r²SCAN+rVV10": 1.17, "HSE06-D3(BJ)": 1.07, "rev-vdW-DF2": 1.13, "RPBE": 0.22, "ωB97M-V": 0.98}, {"member": "2", "note": "[surface] + 2 Hacac → [vacancy] + Co(acac)₂ + 2 HCl. It starts from a rebuilt surface, 0.15 eV below the prepared one in r²SCAN+rVV10, in which the Co atom has moved 2.9 Å and has 4 Cl as neighbours. In r²SCAN+rVV10 another spin of Co(acac)₂ lies within 0.3 eV, which the other methods didn't calculate and may prefer. HSE06-D3(BJ) and rev-vdW-DF2 are less sure here.", "r²SCAN+rVV10": 0.98, "HSE06-D3(BJ)": 0.93, "rev-vdW-DF2": 1.09, "RPBE": 0.3, "ωB97M-V": 0.79}], "agreement": {"margin": 0.03, "all methods but RPBE": {"on_each_member's_sign": {"agree": 2, "disagree": 0}, "on_each_pair's_order": {"agree": 1, "disagree": 0}}, "all methods": {"on_each_member's_sign": {"agree": 2, "disagree": 0}, "on_each_pair's_order": {"agree": 0, "disagree": 1}}, "HSE06-D3(BJ) against r²SCAN+rVV10": {"on_each_member's_sign": {"agree": 2, "disagree": 0}, "on_each_pair's_order": {"agree": 1, "disagree": 0}, "mean_difference": -0.075, "mean_absolute_difference_as_percent_of_the_mean_size": 7.0, "mean_absolute_difference_in_changes_between_members_as_percent_of_their_mean_size": 26.3}, "rev-vdW-DF2 against r²SCAN+rVV10": {"on_each_member's_sign": {"agree": 2, "disagree": 0}, "on_each_pair's_order": {"agree": 1, "disagree": 0}, "mean_difference": 0.035, "mean_absolute_difference_as_percent_of_the_mean_size": 7.0, "mean_absolute_difference_in_changes_between_members_as_percent_of_their_mean_size": 78.9}, "ωB97M-V against r²SCAN+rVV10": {"on_each_member's_sign": {"agree": 2, "disagree": 0}, "on_each_pair's_order": {"agree": 1, "disagree": 0}, "mean_difference": -0.19, "mean_absolute_difference_as_percent_of_the_mean_size": 17.7, "mean_absolute_difference_in_changes_between_members_as_percent_of_their_mean_size": 0.0}, "RPBE against r²SCAN+rVV10": {"on_each_member's_sign": {"agree": 2, "disagree": 0}, "on_each_pair's_order": {"agree": 0, "disagree": 1}, "mean_difference": -0.815, "mean_absolute_difference_as_percent_of_the_mean_size": 75.8, "mean_absolute_difference_in_changes_between_members_as_percent_of_their_mean_size": 142.1}}}, {"quantity": "the energy of the whole removal from the bulk crystal, in eV", "methods_and_checks": ["A model of a step in thermal atomic layer etching. Materials and reagents are varied systematically, so this pair needn't be a known or workable etch. Each value is the energy of its equation's right side less the left, so a large positive one is a very unfavourable step. What isn't in square brackets is a gas. Each gas is the one written molecule, though some would condense or form dimers, as those of Al and Ga do strongly. Plane-wave PAW DFT, with no zero-point terms. Learned potentials proposed the structures, r²SCAN+rVV10 converged them, and any other method is a single point on those. RPBE has no dispersion term, so can put a state that dispersion binds, as it does a large adsorbed molecule, far too high. This sort missed our check against the temperatures at which chlorosilanes and TiCl₄ begin to etch fluoride powders, which tests only an order. Over 17 cases, the energy of an atom's whole removal from one flat face in r²SCAN+rVV10 put 28 of 38 like pairs (74%) in the measured order, where the mark was 75% and chance gives 50%. Those cases rest on seven slabs, and no other ligand or sort of surface was tested. With two or more ligands on the atom, one search alone can miss a far lower form. "], "members": [{"member": "1", "note": "[Co's share of the crystal] + Hacac → CoCl(acac) + HCl.", "r²SCAN+rVV10": 1.91, "HSE06-D3(BJ)": 2.04, "rev-vdW-DF2": 1.58, "RPBE": 0.62, "ωB97M-V": 2.03}, {"member": "2", "note": "[Co's share of the crystal] + 2 Hacac → Co(acac)₂ + 2 HCl. In r²SCAN+rVV10 another spin of Co(acac)₂ lies within 0.3 eV, which the other methods didn't calculate and may prefer.", "r²SCAN+rVV10": 1.73, "HSE06-D3(BJ)": 1.9, "rev-vdW-DF2": 1.54, "RPBE": 0.7, "ωB97M-V": 1.83}], "agreement": {"margin": 0.03, "all methods but RPBE": {"on_each_member's_sign": {"agree": 2, "disagree": 0}, "on_each_pair's_order": {"agree": 1, "disagree": 0}}, "all methods": {"on_each_member's_sign": {"agree": 2, "disagree": 0}, "on_each_pair's_order": {"agree": 0, "disagree": 1}}, "HSE06-D3(BJ) against r²SCAN+rVV10": {"on_each_member's_sign": {"agree": 2, "disagree": 0}, "on_each_pair's_order": {"agree": 1, "disagree": 0}, "mean_difference": 0.15, "mean_absolute_difference_as_percent_of_the_mean_size": 8.2, "mean_absolute_difference_in_changes_between_members_as_percent_of_their_mean_size": 22.2}, "rev-vdW-DF2 against r²SCAN+rVV10": {"on_each_member's_sign": {"agree": 2, "disagree": 0}, "on_each_pair's_order": {"agree": 1, "disagree": 0}, "mean_difference": -0.26, "mean_absolute_difference_as_percent_of_the_mean_size": 14.3, "mean_absolute_difference_in_changes_between_members_as_percent_of_their_mean_size": 77.8}, "ωB97M-V against r²SCAN+rVV10": {"on_each_member's_sign": {"agree": 2, "disagree": 0}, "on_each_pair's_order": {"agree": 1, "disagree": 0}, "mean_difference": 0.11, "mean_absolute_difference_as_percent_of_the_mean_size": 6.0, "mean_absolute_difference_in_changes_between_members_as_percent_of_their_mean_size": 11.1}, "RPBE against r²SCAN+rVV10": {"on_each_member's_sign": {"agree": 2, "disagree": 0}, "on_each_pair's_order": {"agree": 0, "disagree": 1}, "mean_difference": -1.16, "mean_absolute_difference_as_percent_of_the_mean_size": 63.7, "mean_absolute_difference_in_changes_between_members_as_percent_of_their_mean_size": 144.4}}}]}